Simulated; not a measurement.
{"formula": "YNi3Al9", "space_group": "R32", "property": "plasma frequency and Fermi velocity", "method": {"name": "r²SCAN", "program": "The DFT code and BoltzTraP2 26.3.1", "known_error": "In our tests on 28 metals, its plasma frequencies missed the measured ones by 13% in the median and were mostly too high, most of all in the magnets Fe and FeSn, at 1.7 and 2.6 times the measured."}, "notes": ["BoltzTraP2 interpolated the bands from 165 irreducible k-points. The sums over the Fermi surface are at 300 K, without spin–orbit coupling. The plasma frequency is Drude's, unscreened. All electrons are taken to have one mean free path λ, which isn't calculated. Correlations that make electrons heavier are left out."], "values": {"plasma_frequency_eV": 3.27, "rms_fermi_velocity_1e5_m_per_s": 6.24, "resistivity_times_mean_free_path_1e-16_ohm_m2": 29.9, "lowest_plasma_frequency_eV": 2.94, "highest_plasma_frequency_eV": 3.42, "resistivity_times_mean_free_path_along_best_axis_1e-16_ohm_m2": 27.5, "resistivity_times_mean_free_path_along_worst_axis_1e-16_ohm_m2": 36.2}, "structure": {"cell": {"a": 7.246, "c": 27.262}, "sites": [["Y", "6c", 0, 0, 0.1669], ["Ni", "18f", 0, 0.3397, 0.582], ["Al", "6c", 0, 0, 0.0519], ["Al", "6c", 0, 0, 0.2818], ["Al", "6c", 0, 0, 0.3869], ["Al", "9d", 0.3341, 0, 0], ["Al", "9e", 0.208, 0, 0.5], ["Al", "18f", 0, 0.6708, 0.432]], "relaxed_in": "r²SCAN", "starting_structure": "a calculated one from the Open Quantum Materials Database"}, "ground_state": {"method": "r²SCAN", "program": "dft", "energy_above_hull_meV_per_atom": 0, "magnetic_order": "none"}, "notes_on_the_results": {"notes": ["The plasma frequency is 3.42 eV in the ab plane and 2.94 along c, with a root mean square of 3.27.", "The resistivity times λ is 27.5 × 10⁻¹⁶ Ω m² in the ab plane and 36.2 along c, with a harmonic mean of 29.9."]}, "run_times": {"this_property": ["r²SCAN single point with band energies, 5 runs (26 atoms, 128 k-points): from 20 s (bands at 28 k-points) to 96 s (bands at 320 k-points) on 16 vCPUs (AMD EPYC), summing to 4.9 min.", "BoltzTraP2, band interpolation and Boltzmann transport, 3 runs (26 atoms, 7 bands): from 3 s (28 irreducible k-points) to 4 s (165 irreducible k-points) on 4 vCPUs (AMD EPYC), summing to 11 s.", "Together these used 79 vCPU-minutes."]}}